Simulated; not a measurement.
{"formula": "FeCo2Ir9", "space_group": "P4/mmm", "property": "Bader charges", "method": {"name": "r²SCAN, with Bader's analysis of the density", "program": "our DFT code", "known_error": "In our tests on over 100 crystals, our DFT code's and VASP's mean charges of an element differed by 0.01 e in the median, and by about 0.3 e at most, in perchlorates, where our DFT code's match a calculation with all the electrons."}, "notes": ["Sites are numbered by element in the order of the structure's list, and are given only where an element's atoms differ by 0.05 e or more.", "A Bader charge is not an oxidation state: in a salt it's usually smaller, and in an alloy it also counts how the atoms share the space.", "Our own script averages the atoms' charges, and gives any maximum of the density on a bond between two like atoms of a non-metal or metalloid to those atoms.", "Electrons between the atoms, as in an electride, count as an atom's unless the density has a maximum there.", "The values leave out spin–orbit coupling.", "The remaining notes are on the crystal's structure and ground state.", "r²SCAN puts the magnetic metals Cr, Fe and Co too low in energy beside many of their compounds, so one that has been made can seem unstable, most of all where that element is among its competing phases.", "r²SCAN can give a metal moments that are too large, or that the real one lacks, and can choose the wrong order."], "values": {"mean_charges_e": {"Fe": 0.92, "Co": 0.64, "Ir": -0.25}, "charges_of_unlike_sites_e": {"Ir1": -0.3, "Ir2": -0.22, "Ir3": -0.21, "Ir4": -0.27}, "mean_basin_volumes_Å3": {"Fe": 8.9, "Co": 9.2, "Ir": 15.1}}, "structure": {"cell": {"a": 3.8, "c": 11.329}, "sites": [["Fe", "1a", 0, 0, 0], ["Co", "2g", 0, 0, 0.333], ["Ir", "1c", 0.5, 0.5, 0], ["Ir", "2e", 0, 0.5, 0.5], ["Ir", "2h", 0.5, 0.5, 0.334], ["Ir", "4i", 0, 0.5, 0.1678]], "relaxed_in": "r²SCAN", "starting_structure": "a calculated one from the Alexandria database"}, "ground_state": {"method": "r²SCAN", "program": "our DFT code", "energy_above_hull_meV_per_atom": 46, "magnetic_order": "antiferromagnetic"}, "run_times": {"this_property": ["Our DFT code, r²SCAN single point with Bader charges (24 atoms, 294 k-points, spin-polarised): 53 s on 16 vCPUs (AMD EPYC)."]}}